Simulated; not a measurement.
{"formula": "Ca2GeB2O7", "space_group": "P-42_1m", "property": "spin–orbit splittings at the band edges", "method": {"name": "r²SCAN with spin–orbit coupling", "program": "dft", "known_error": "In our tests on 11 semiconductors with no atom heavier than tellurium, r²SCAN's split-off energies were typically 5% under the measured ones (in Carrier and Wei, arXiv:cond-mat/0403409), while its gaps are usually too narrow, and its spin splittings have had only one test against measurement (Sakano et al., arXiv:1205.3005)."}, "notes": ["The bands, and so the gap, were made self-consistent with spin–orbit coupling, with no atom moved.", "The remaining notes are on the crystal's structure and ground state.", "The gap in r²SCAN is typically 20 to 30% too narrow, by our tests."], "values": {"r²SCAN_gap_without_the_coupling_eV": 5.28, "r²SCAN_gap_with_the_coupling_eV": 5.28, "valence_top_at": "Z", "conduction_bottom_at": "Γ", "valence_spin_splitting_meV": 0, "valence_spin_splitting_coefficient_α_eV_Å": "under 0.05", "conduction_spin_splitting_meV": 0, "conduction_spin_splitting_coefficient_α_eV_Å": "under 0.05"}, "structure": {"cell": {"a": 7.247, "c": 4.814}, "sites": [["Ca", "4e", 0.1595, 0.6595, 0.4907], ["Ge", "2a", 0, 0, 0], ["B", "4e", 0.3687, 0.8687, 0.0459], ["O", "2c", 0, 0.5, 0.838], ["O", "4e", 0.355, 0.855, 0.76], ["O", "8f", 0.0792, 0.1851, 0.7978]], "relaxed_in": "r²SCAN", "starting_structure": "a guess, made by putting other elements into another crystal's structure, and relaxing or resizing it with learned potentials"}, "ground_state": {"method": "r²SCAN", "program": "dft", "energy_above_hull_meV_per_atom": 0, "magnetic_order": "none"}, "notes_on_the_results": {"notes": ["Without the coupling, neither edge is a threefold level that lies clear of the other bands, so no split-off energy is given.", "Spins at the valence edge: the band's two branches lie within 1 meV of each other. Near Z they have no splitting that is linear in k, or one with a coefficient under 0.05 eV Å.", "Spins at the conduction edge: the band's two branches lie within 1 meV of each other. Near Γ they have no splitting that is linear in k, or one with a coefficient under 0.05 eV Å."]}, "run_times": {"this_property": ["r²SCAN+SOC single point with band energies (24 atoms, 48 k-points, with a search for the band edges over many further k-points): 78 s on 16 vCPUs (AMD EPYC)."]}}